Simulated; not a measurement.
{"formula": "C15H12Br2N2O3", "space_group": "Cc", "property": "effective masses", "method": {"name": "r²SCAN+rVV10 without spin–orbit coupling or phonons, as the bare bands' conductivity masses, averaged over each edge's carriers at 300 K", "program": "The DFT code and BoltzTraP2 26.3.1"}, "notes": ["A carrier's mass is the harmonic mean over directions.", "The distance to the next band is the least at one k-point, among the states within 0.1 eV of the edge.", "A density-of-states mass gives the effective density of states at 300 K, and can lie under the conductivity mass where a band isn't parabolic.", "Values are capped at 50 mₑ. A heavier mass is only rough, and the interpolation's noise can make it far too light.", "Coordinates of k are in the reciprocal axes of the conventional cell.", "The remaining notes are on the crystal's structure and ground state.", "In a crystal of molecules, the gap in r²SCAN+rVV10 was typically 35 to 45% narrower than by G₀W₀ in our tests."], "caution": "Some of these results are doubtful; see the notes after them.", "structure": {"cell": {"a": 10.434, "b": 12.882, "c": 10.793, "beta": 94.83}, "sites": [["C", "4a", 0, 0.0243, 0], ["C", "4a", 0.0058, 0.1066, 0.0832], ["C", "4a", 0.0199, 0.2746, 0.2472], ["C", "4a", 0.1499, 0.3526, 0.8026], ["C", "4a", 0.159, 0.2643, 0.7308], ["C", "4a", 0.1933, 0.3483, 0.928], ["C", "4a", 0.2112, 0.1715, 0.7798], ["C", "4a", 0.2455, 0.2587, 0.981], ["C", "4a", 0.2547, 0.1694, 0.9079], ["C", "4a", 0.3034, 0.0744, 0.9658], ["C", "4a", 0.3543, 0.1817, 0.3686], ["C", "4a", 0.3984, 0.3662, 0.3418], ["C", "4a", 0.4019, 0.2815, 0.4232], ["C", "4a", 0.4452, 0.4626, 0.3792], ["C", "4a", 0.4552, 0.297, 0.5466], ["H", "4a", 0.0137, 0.3508, 0.2901], ["H", "4a", 0.0397, 0.0499, 0.531], ["H", "4a", 0.0529, 0.0959, 0.1754], ["H", "4a", 0.1205, 0.2526, 0.2431], ["H", "4a", 0.1064, 0.4226, 0.7625], ["H", "4a", 0.2531, 0.0299, 0.7626], ["H", "4a", 0.2774, 0.2542, 0.079], ["H", "4a", 0.3309, 0.0746, 0.0657], ["H", "4a", 0.3582, 0.3538, 0.2472], ["H", "4a", 0.3728, 0.1059, 0.5396], ["H", "4a", 0.4383, 0.4732, 0.8143], ["H", "4a", 0.4701, 0.2827, 0.8007], ["O", "4a", 0.2174, 0.0884, 0.7067], ["O", "4a", 0.3208, 0.1724, 0.2569], ["O", "4a", 0.4569, 0.2148, 0.6253], ["N", "4a", 0.3088, 0.0072, 0.397], ["N", "4a", 0.349, 0.0981, 0.4467], ["Br", "4a", 0.0904, 0.2657, 0.5631], ["Br", "4a", 0.1716, 0.4679, 0.027]], "relaxed_in": "r²SCAN+rVV10", "starting_structure": "a measured one from the Crystallography Open Database"}, "values": {"electron_mass_mₑ": 2.0, "electron_masses_by_direction_mₑ": {"along b": 1.0, "at 2° from a": 2.1, "at 2° from the normal to the ab plane": "over 50"}, "electron_density_of_states_mass_mₑ": 3.8, "effective_density_of_conduction_states_at_300_K_per_cm3": 1.8e+20, "conduction_bottom_at": "zone-boundary point k = (0, 1, 0)", "distance_to_the_next_conduction_band_eV": 0.0, "hole_mass_mₑ": 13, "hole_masses_by_direction_mₑ": {"along b": 10, "at 21° from [101]": 11, "at 19° from [10−1]": 23}, "hole_density_of_states_mass_mₑ": 6.7, "effective_density_of_valence_states_at_300_K_per_cm3": 4.4e+20, "valence_top_at": "Γ", "distance_to_the_next_valence_band_eV": 0.0}, "ground_state": {"method": "r²SCAN+rVV10", "program": "dft", "energy_above_hull_meV_per_atom": 325, "magnetic_order": "none"}, "notes_on_the_results": {"notes": ["Electrons, whose edge lies at the zone-boundary point k = (0, 1, 0): 1.00 mₑ along b, 2.15 at 2° from a and 77 at 2° from the normal to the ab plane, with a harmonic mean of 2.03. Their density-of-states mass, with all bands and valleys, is 3.79 mₑ. At the edge's own wavevector, the next band lies 0.04 eV higher. Among the states within 0.1 eV of the edge, that vertical distance falls to zero.", "The remaining notes are on the crystal's structure and ground state.", "Its volume ends 6% smaller than in the measured structure from which it began. The calculation leaves out thermal and zero-point expansion."], "on_the_method": {"known_error": "We have no test on crystals of molecules or on bands as narrow as its holes', whose masses depend strongly on the functional, and whose real carriers often hop as small polarons."}}, "run_times": {"this_property": ["r²SCAN+rVV10 single point with band energies, 6 runs (68 atoms, 18 k-points): from 49 s (bands at 24 k-points) to 4.1 min (bands at 320 k-points) on 16 vCPUs (Intel Xeon), summing to 16 min.", "BoltzTraP2, band interpolation and Boltzmann transport (68 atoms, 6 bands, 531 irreducible k-points): 8 s on 4 vCPUs (AMD EPYC).", "Together these used 4.1 vCPU-hours."]}}